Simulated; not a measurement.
{"formula": "MnRuRh6", "space_group": "P4/mmm", "property": "magnetocrystalline anisotropy and orbital moments", "method": {"name": "r²SCAN with spin–orbit coupling, in the projected form, by second variation, summed by tetrahedra", "program": "dft", "known_error": "On 20 ferromagnetic metals in our tests, given their measured structures and orders, it had the measured easy direction for 16 and the anisotropy constant within a factor of two for 10, but another order can reverse its sign. r²SCAN has no unique form for spins that can tilt. On 60 random magnets with small cells, in the DFT code but with smearing, older PAW data and coarser k-meshes, the spin–orbit part in its multicollinear form, which we trust less, differed from the projected form's by a median of 21%, and had the other sign for 6. In the projected form, second variation came within 10% of self-consistent runs for 56 of the 58 of those that had both."}, "notes": ["The anisotropy is for 0 K, and includes the dipolar energy. We haven't tested the orbital moments against measurements.", "An element's sites are numbered as they come in the structure.", "The remaining notes are on the crystal's structure and ground state.", "r²SCAN can give a metal moments that are too large, or that the real one lacks, and can choose the wrong order."], "values": {"anisotropy_constant_MJ_per_m3": 0.59, "anisotropy_energy_meV_per_magnetic_atom": 0.4, "easy_axis": "a", "hard_axis": "b", "direction_is_clear_of_the_k_point_error": true, "orbital_moments_μB": {"spins along a": {"Mn": 0.024, "Rh1": 0.003, "Rh2": 0.016}, "spins along c": {"Mn": 0.024, "Rh1": -0.012, "Rh2": 0.012}}}, "structure": {"cell": {"a": 5.374, "c": 3.797}, "sites": [["Mn", "1a", 0, 0, 0], ["Ru", "1c", 0.5, 0.5, 0], ["Rh", "2f", 0, 0.5, 0], ["Rh", "4k", 0.2532, 0.2532, 0.5]], "relaxed_in": "r²SCAN", "starting_structure": "a calculated one from the Alexandria database"}, "ground_state": {"method": "r²SCAN", "program": "dft", "energy_above_hull_meV_per_atom": 13, "magnetic_order": "antiferromagnetic"}, "notes_on_the_results": {"notes": ["In the calculated order, spins are parallel out to 3.80 Å, and opposed in half of the Mn–Mn pairs at 5.37 Å and in half at 6.58 Å. The real crystal's pattern can be another.", "Spin–orbit coupling is added to the collinear state by second variation. In r²SCAN the spin moments within atomic spheres are Mn ±3.83, Rh2 ±0.07 μB.", "The easiest direction is a. Spins along c cost 0.40 meV per magnetic atom more, and along b, the hardest, 0.53. The barrier between the first two is K = 0.59 MJ/m³, to within about 0.06 from the k-points and how they are summed. The order has less symmetry than the crystal, and this is for the domain whose spins are reversed by the shortest step along b and kept by that along a.", "In meV per magnetic atom, the energy along c less that along a is made of +0.44 from spin–orbit coupling in second variation with smearing, −0.02 from removing the smearing and −0.02 from the dipolar fields between the atoms (without a sample's shape). Half the change in each element's spin–orbit energy is Mn −0.15, Ru +0.28, Rh +0.30. That splits what two elements cause together equally between them, and would add up to the first part if second order were exact.", "Orbital moments are means over a site's atoms, projected on orthogonalised (Löwdin) atomic orbitals, in second variation, and positive where parallel to the atom's spin.", "The dipolar part is summed over the spin density of the run without spin–orbit coupling. It leaves out each atom's field on itself, taking an atom to be all the points that lie nearest to it.", "In its projected form, r²SCAN sees the spin density only along the direction that is being tested, so a tilt of the spins away from that direction has no exchange field.", "The finest k-mesh has 1,728 points. The directions' energies are summed on it by tetrahedra, which have no smearing but converge more slowly with the k-mesh. The density, the spin and orbital moments and the elements' shares have a Gaussian smearing of 0.1 eV. The PAW data and the cutoff, of 528 eV, are the defaults of the DFT code."]}, "run_times": {"this_property": ["r²SCAN single point (16 atoms, 216 k-points, spin-polarised): 36 s on 8 vCPUs (Intel Xeon).", "NumPy and SciPy, dipolar sum over the spin density: 6 s on 8 vCPUs (Intel Xeon).", "r²SCAN single point with force-theorem magnetic anisotropy, continued from the converged state (16 atoms, 216 k-points, 1,728-point k-mesh for the non-self-consistent bands, spin-polarised): 7.6 min on 8 vCPUs (Intel Xeon).", "Together these used 66 vCPU-minutes."]}}